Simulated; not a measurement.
{"formula": "Y3Au3Bi4", "space_group": "I-43d", "property": "point defect", "of": {"defect": "O on Bi's site"}, "method": {"name": "HSE06 supercell at one k-point, with the atoms held where r²SCAN+rVV10 left them after a search in PBEsol, and corrected for its size", "program": "VASP 6.6.1, with our DFT code for the band gap and the permittivities, our DFT code for the step to the valence-band top, and pydefect 0.10.1 for the correction", "known_error": "Twenty donors' levels were 0.13 eV from measured ones on average, but the eight deeper than 0.1 eV were 0.3 off and the worst 1.2. Any check of this hybrid's levels against measurement, here or in the notes, used r²SCAN's step from the supercell's highest filled level to the valence-band top. None was repeated with the hybrid's own step, which is used here. That step is calculated in our DFT code, and is taken to be the same in VASP."}, "notes": ["Charges from +1 to −3 were calculated, in a supercell of 60 atoms whose images lie 10.1 Å apart. There, at one mean-value k-point, away from Γ, VASP relaxed 21 defect structures with PBEsol, and then, with r²SCAN+rVV10, the best at each charge that the defect held. A relaxation stops, often at its first step in the second functional, once it is predicted to gain under 4 meV more in the first or 8 meV in the second, and that gain is counted. One that runs out of steps may have up to 50 meV left. The size correction (after Kumagai and Oba) uses a static permittivity of 38.", "Only the nearest neighbours are listed, so longer bonds may be left out.", "The remaining notes are on the crystal's structure and ground state.", "Without spin–orbit coupling, the gap in r²SCAN+rVV10 of a compound of Pb, Bi or Po can be far wider than the real one, as it is in PbTe and Bi₂Te₃.", "With spin–orbit coupling a gap in r²SCAN+rVV10 is usually too narrow, so it needn't be nearer the real one than the gap without."], "caution": "Some of these results are doubtful; see the notes after them.", "structure": {"cell": {"a": 10.061}, "sites": [["Y", "12a", 0.375, 0, 0.25], ["Au", "12b", 0.875, 0, 0.25], ["Bi", "16c", 0.0904, 0.0904, 0.0904]], "relaxed_in": "r²SCAN+rVV10", "starting_structure": "a calculated one from the Alexandria database"}, "values": {"host_band_gap_eV": 0.74, "stable_charges": [1, 0, -1, -2, -3], "transition_levels": [{"charges": "+1/0", "above_valence_band_eV": null, "below_conduction_band_eV": null}, {"charges": "0/-1", "above_valence_band_eV": null, "below_conduction_band_eV": null}, {"charges": "-1/-2", "above_valence_band_eV": 0.58, "below_conduction_band_eV": 0.17}, {"charges": "-2/-3", "above_valence_band_eV": 0.66, "below_conduction_band_eV": 0.09}]}, "ground_state": {"method": "r²SCAN+rVV10", "program": "our DFT code", "energy_above_hull_meV_per_atom": 0, "magnetic_order": "none"}, "notes_on_the_results": {"notes": ["VASP then ran HSE06 on five of the defect's structures and on the perfect cell, with the atoms held. Those are the states that were stable in r²SCAN or might become so, and the hybrid hasn't tested any other charge. The valence-band top is the perfect cell's highest level, moved by HSE06's own step from its k-point to the true top, and the gap of 0.7 eV is HSE06's by our DFT code. These values leave out spin–orbit coupling, which narrows the ground state's gap by 0.18 eV. The step from the perfect cell's highest filled level to the valence-band top is 0.18 eV, by two HSE06 runs in our DFT code on r²SCAN+rVV10's structures: the perfect supercell at its one k-point, and the crystal's own cell on a k-mesh. Having only one k-point shifts that level, usually downwards through the exact exchange, and counting the step from it cancels that error.", "A carrier is widely spread in the hybrid. In so small a cell its exchange with itself and the size correction then make its level too deep, so that isn't settled. In our tests such acceptors came out 0.15 to 0.35 eV deeper than measured.", "As the Fermi level rises through the gap, the defect's charge goes from +1 to 0, then −1, then −2, then −3. (+1/0) isn't settled, and came out 0.29 eV above the valence-band top and 0.45 eV below the conduction-band bottom. (0/−1) isn't settled, and came out 0.40 eV above the valence-band top and 0.35 eV below the conduction-band bottom. (−1/−2) lies 0.58 eV above the valence-band top and 0.17 eV below the conduction-band bottom. (−2/−3) lies 0.66 eV above the valence-band top and 0.09 eV below the conduction-band bottom.", "Counting from the valence-band top, the study from r²SCAN+rVV10's energies, in the same gap, has (+1/−1) at 0.24 eV; (−1/−2) at 0.57 eV; (−2/−3) at 0.65 eV.", "At a charge of +1, it has 3 Y at 2.18 Å, where Bi had 3 Au at 2.85 Å and 6 Y at 3.41 to 3.56 Å (of which 3 Y are now 4.61 to 4.65 Å away and 3 Au are now 3.56 Å away), and lies 1.3 Å off the site. At a charge of 0, with one unpaired electron and 51% of the atoms' spin on four Y, one Bi, one Au and one O, it has 3 Y at 2.17 Å, where Bi had 3 Au at 2.85 Å and 6 Y at 3.41 to 3.56 Å (of which 3 Y are now 4.62 to 4.65 Å away and 3 Au are now 3.51 to 3.57 Å away), and lies 1.4 Å off the site. At a charge of −1, it has 3 Y at 2.16 Å, where Bi had 3 Au at 2.85 Å and 6 Y at 3.41 to 3.56 Å (of which 3 Y are now 4.61 to 4.70 Å away and 3 Au are now 3.47 to 3.57 Å away), and lies 1.4 Å off the site. At a charge of −2, with one unpaired electron and 54% of the atoms' spin on one Au, four Y and two Bi, it has 3 Y at 2.16 Å, where Bi had 3 Au at 2.85 Å and 6 Y at 3.41 to 3.56 Å (of which 3 Y are now 4.56 to 4.69 Å away and 3 Au are now 3.47 to 3.56 Å away), and lies 1.4 Å off the site, and 3 Y atoms have moved 0.6 to 0.7 Å towards the defect's site. At a charge of −3, it has 3 Y at 2.15 Å, where Bi had 3 Au at 2.85 Å and 6 Y at 3.41 to 3.56 Å (of which 3 Y are now 4.52 to 4.67 Å away and 3 Au are now 3.47 to 3.55 Å away), and lies 1.4 Å off the site, and 3 Y atoms have moved 0.6 to 0.7 Å towards the defect's site.", "At a charge of +1 and 0 a carrier has a wide orbital, which in so small a cell gains up to 0.09 eV too much by exchange with itself, so it may be bound that much less.", "That near the conduction-band bottom, and at so high a charge, (−1/−2) and (−2/−3) may not lie in the gap at all, given the error of the correction for the cell's size. Not every starting structure settled in the search for a distortion that traps a hole at a charge of −1, so a lower state at a charge of 0 may have been missed.", "In r²SCAN another spin lay about as low at a charge of −3. The hybrid wasn't run with that spin, so such a charge may be more stable than it seems here.", "The charge −2 is stable by only 0.04 eV, which is within this method's error, so it may not be stable at all.", "The remaining notes are on the crystal's structure and ground state.", "The ground state's band edges weren't searched for again with spin–orbit coupling, so its gap with that may be too wide."]}, "run_times": {"this_property": ["Our DFT code, r²SCAN single point, 2 runs (20 atoms): 17 s (3×3×3 k-mesh) and 31 s (5×5×5 k-mesh) on 4 vCPUs (AMD EPYC).", "Our DFT code, r²SCAN single point with band energies, 3 runs (20 atoms, 4×4×4 k-mesh): from 13 s (bands at 20 k-points) to 18 s (bands at 19 k-points) on 16 vCPUs (AMD EPYC), summing to 47 s.", "Our DFT code, r²SCAN single point with band energies (20 atoms, 32 k-points, bands at 4 k-points): 23 s on 4 vCPUs (AMD EPYC).", "Our DFT code, HSE06 single point with band energies (20 atoms, 3×3×3 k-mesh, bands at 3 k-points): 2.8 min on 16 vCPUs (AMD EPYC).", "Our DFT code, r²SCAN DFPT Γ-point phonons, permittivity and Born charges with their ground state (20 atoms, 5×5×5 k-mesh, further k-points of its own for the field's response): 4.3 min on 16 vCPUs (AMD EPYC).", "pydefect, finite-size charge corrections, 29 runs: 2 to 4 s each on 4 vCPUs (AMD EPYC), summing to 70 s.", "Our DFT code, HSE06 single point of the perfect supercell for the step to the valence-band top (60 atoms, 1 k-point): 62 s on 16 vCPUs (Intel Xeon).", "Our DFT code, HSE06 single point with band edges for the step to the valence-band top (20 atoms, 64 k-points): 46 s on 16 vCPUs (Intel Xeon).", "Its runs, timed or not, include those on the perfect crystal, and the semilocal search for the defect's structures."]}}